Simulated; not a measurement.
{"formula": "K3ScPu2S6", "space_group": "C2/m", "property": "effective masses", "method": {"name": "r²SCAN+rVV10 without spin–orbit coupling or phonons, as the bare bands' conductivity masses, averaged over each edge's carriers at 300 K", "program": "The DFT code and BoltzTraP2 26.3.1"}, "notes": ["A carrier's mass is the harmonic mean over directions.", "The distance to the next band is the least at one k-point, among the states within 0.1 eV of the edge.", "The moments are held in their order, which a real crystal may have lost at 300 K. Another order, even of nearly the same energy, can halve or double a heavy mass.", "Values are capped at 50 mₑ. A heavier mass is only rough, and the interpolation's noise can make it far too light.", "The magnetic cell is 4 times as large as the crystal's primitive cell. That folds the bands, so the next band can be the same one, brought from another wavevector.", "In reality an actinide's 5f bands are much changed by spin–orbit coupling and by correlation, which are left out, so the figures for any edge that is made of them are only a rough guide.", "The remaining notes are on the crystal's structure and ground state.", "A partly filled 5f shell has several states in r²SCAN, and a calculation can end in one that is up to 0.1 eV per atom above the lowest, with another gap and another ranking of the magnetic orders.", "r²SCAN puts the filled 5f levels of plutonium too high and the empty ones too low, so the real gap may be much wider than r²SCAN's.", "With spin–orbit coupling a gap in r²SCAN+rVV10 is usually too narrow, so it needn't be nearer the real one than the gap without.", "r²SCAN+rVV10 can choose the wrong magnetic order, or give one to a crystal that really has none."], "caution": "Some of these results are doubtful; see the notes after them.", "structure": {"cell": {"a": 6.986, "b": 12.099, "c": 7.591, "beta": 107.86}, "sites": [["K", "2a", 0, 0, 0], ["K", "4g", 0, 0.3311, 0], ["Sc", "2d", 0, 0.5, 0.5], ["Pu", "4h", 0, 0.1664, 0.5], ["S", "4i", 0.2514, 0, 0.7018], ["S", "8j", 0.2255, 0.3418, 0.7015]], "relaxed_in": "r²SCAN+rVV10", "starting_structure": "a calculated one from the Alexandria database"}, "values": {"electron_mass_mₑ": 37, "electron_masses_by_direction_mₑ": {"along b": 13, "at 3° from a": "over 50", "at 3° from the normal to the ab plane": "over 50"}, "electron_density_of_states_mass_mₑ": 18, "effective_density_of_conduction_states_at_300_K_per_cm3": 1.8e+21, "distance_to_the_next_conduction_band_of_its_spin_eV": 0.0, "hole_mass_mₑ": "over 50", "hole_masses_by_direction_mₑ": {"along b": "over 50", "at 13° from the normal to the ab plane": "over 50", "at 13° from a": "over 50"}, "hole_density_of_states_mass_mₑ": 23, "effective_density_of_valence_states_at_300_K_per_cm3": 2.7e+21, "distance_to_the_next_valence_band_of_its_spin_eV": 0.0}, "ground_state": {"method": "r²SCAN+rVV10", "program": "dft", "energy_above_hull_meV_per_atom": 11, "magnetic_order": "antiferromagnetic"}, "notes_on_the_results": {"notes": ["Electrons: 13.2 mₑ along b, 290 at 3° from a and 500 at 3° from the normal to the ab plane, with a harmonic mean of 36.8. Their density-of-states mass, with all bands and valleys, is 17.6 mₑ. At the edge's own wavevector, the next band of its spin lies 0.06 eV higher. Among the states within 0.1 eV of the edge, that vertical distance falls to zero.", "Holes: 54 mₑ along b, 620 at 13° from the normal to the ab plane and 3900 at 13° from a, with a harmonic mean of 150. Their density-of-states mass, with all bands and valleys, is 22.5 mₑ. Two bands of one spin meet at the edge, to within 5 meV.", "HSE06 puts a band edge in another valley, so the masses may differ from these.", "The gap of these bands, 0.89 eV, is well under HSE06's, 2.48, so their edges may be other states than the real ones, or have other shapes.", "The remaining notes are on the crystal's structure and ground state.", "The ground state's moments on plutonium are the spins alone, without the orbital moments that spin–orbit coupling brings. The real moments on plutonium, and their order, may be quite different, or they may vanish.", "In its magnetic order, a distortion shifts atoms by up to 0.02 Å, which is averaged out in the structure that is given.", "The ground state's band edges weren't searched for again with spin–orbit coupling, so its gap with that may be too wide."], "on_the_method": {"known_error": "We have no test on magnets or on bands as narrow as its electrons' and holes', whose masses depend strongly on the functional, and whose real carriers often hop as small polarons."}}, "run_times": {"this_property": ["r²SCAN+rVV10 single point with band energies, 8 runs (48 atoms, 48 k-points, spin-polarised): from 7.4 min (bands at 16 k-points) to 18 min (bands at 160 k-points) on 32 vCPUs, summing to 1.8 h.", "BoltzTraP2, band interpolation and Boltzmann transport (48 atoms, 42 bands, 148 irreducible k-points): 4 s on 4 vCPUs (AMD EPYC).", "Together these used 58 vCPU-hours."]}}